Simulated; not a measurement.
{"material": "amorphous Si₉₀Ba₁₀ oxide", "nominal_atomic_percent": {"Ba": 3.45, "O": 65.52, "Si": 31.03}, "how_its_cells_were_made": "The learned potential PET-MAD-S 1.6 cooled 6 melts of about 100 atoms (starting temperature 4300 to 4500 K) at 94 to 98 K/ps, with its pressure corrected to DFT's, to 45% of their starting temperature, and then to 300 K in a few ps. VASP, in r²SCAN+rVV10 without spin, then relaxed each glass's atoms and volume at 0 K. Springs kept the hot anions from pairing. So fast a quench leaves more disorder than a real glass has, and the composition may really crystallise or unmix.", "cells": 6, "density": {"method": "The volume that VASP's r²SCAN+rVV10 gave after the learned potential's quench.", "known_error": "It was 4% from the measured density (root mean square) in 45 oxide glasses and dense films.", "g_per_cm3": 2.68}, "thermal_conductivity": {"method": "Calculated by the harmonic theory of Allen and Feldman, in r²SCAN+rVV10 without spin, by our plane-wave PAW DFT code. That relaxed each cell's atoms again at its volume, to 0.003 eV/Å, and found its force constants by perturbation theory, at 500 eV and Γ. They were interpolated to 4×4×4 wavevectors, with the long-ranged forces of the Born charges. A mode's diffusivity sums its couplings to the others by the heat flux, and we gave that sum's delta function a Gaussian's standard deviation of 1.4 to 1.5 meV, which is four spacings of the lower half of the modes. The modes have Bose–Einstein statistics, and the structure is frozen at every temperature. Anharmonicity, the long free paths of sound waves, any electrons' heat and a film's interfaces are left out.", "known_error": "It usually reads low, and it failed its check on films. For about 55 bulk oxide glasses at room temperature, it gave a median 0.8 of the measured value, and 0.65 to 1.1 for eight in ten. About a quarter of those were measured as diffusivities, which we multiplied by our own heat capacities. For 19 oxide and nitride films the median was 0.8 too, but that range was 0.5 to 1.6, and it predicted the changes between one laboratory's films no better than assuming none. In–Zn and In–Ga–Zn oxides read 0.45 to 0.75, and no oxide of Hf or Zr could be checked. Other temperatures are nearly unchecked, and the cold values can be much lower still, as Si₃N₄'s was at 100 K.", "numerical_tests": "In tests on three to fourteen oxide cells each, other k-points, a higher cutoff or HSE06 moved the value at 300 K by under 2%. Twice the atoms moved Al₂O₃'s by 2%, and SiO₂'s by −1 ± 8%. VASP's force constants, with our own sum, agreed within 3% in two cells.", "cautions": ["Some of these results are doubtful; see the notes after them."], "at_300_k_w_per_m_k": 0.85, "its_standard_error_over_the_cells": 0.02, "by_cell_at_300_k_w_per_m_k": {"1": 0.916, "2": 0.836, "3": 0.923, "4": 0.823, "5": 0.795, "6": 0.805}, "thermal_diffusivity_at_300_k_mm2_per_s": 0.502, "by_temperature_w_per_m_k": {"100 K": 0.428, "150 K": 0.59, "200 K": 0.704, "250 K": 0.787, "300 K": 0.85, "400 K": 0.936, "500 K": 0.991, "600 K": 1.03}, "notes_on_the_results": {"cautions": ["In cell 1, some interpolated modes away from Γ are imaginary, and are left out."]}}, "minimum_thermal_conductivity": {"method": "Cahill and Pohl's formula, for comparison, with the speeds of sound from Voigt's averages of VASP's r²SCAN+rVV10 elastic constants. For those a learned potential proposed how the ions follow a strain.", "known_error": "For about 75 oxides and nitrides, the value at 300 K was a median 1.0 times the measured one, and 0.7 to 1.6 for eight in ten. Such cells' Young's moduli average about a fifth under the measured ones, so the speeds are probably a tenth low.", "longitudinal_and_transverse_speeds_km_per_s": [5.08, 3.01], "at_300_k_w_per_m_k": 0.92, "at_high_temperature_w_per_m_k": 1.0}, "thermodynamics": {"method": "Our harmonic sums over the same r²SCAN+rVV10 modes of our DFT code, at constant volume.", "known_error": "They weren't checked against measurements. They leave out anharmonicity, expansion, the glass transition and the configurational entropy.", "heat_capacity_j_per_g_k": {"100 K": 0.243, "150 K": 0.367, "200 K": 0.472, "250 K": 0.559, "300 K": 0.633, "400 K": 0.746, "500 K": 0.823, "600 K": 0.875}, "vibrational_entropy_at_300_k_j_per_k_and_mole_of_atoms": 15.6, "zero_point_energy_mev_per_atom": 100.0}, "vibrations": {"method": "Our sums over the same harmonic r²SCAN+rVV10 modes and Allen–Feldman diffusivities of our DFT code, with the cells pooled. A participation ratio is 1 where all atoms share a mode's energy equally.", "known_error": "They weren't checked against measurements. In four cells of various glasses, VASP's wavenumbers agreed within about 5 cm⁻¹ (root mean square). So small a cell describes the lowest band poorly, and overstates a localised mode's participation ratio.", "columns": ["per cent of the modes", "their mean diffusivity in mm²/s", "per cent of the conductivity at 300 K", "their mean participation ratio at Γ", "per cent of the infrared intensity at Γ, by the Born charges of every cell"], "by_wavenumber_per_cm": {"0 to 100": [8.5, 0.735, 20.3, 0.24, 0.4], "100 to 200": [11.5, 0.718, 25.9, 0.46, 0.8], "200 to 300": [11.5, 0.567, 18.9, 0.46, 1.2], "300 to 400": [12.8, 0.454, 15.1, 0.48, 3.8], "400 to 500": [12.0, 0.347, 9.5, 0.45, 11.3], "500 to 600": [4.8, 0.269, 2.5, 0.39, 2.2], "600 to 700": [4.8, 0.361, 2.7, 0.36, 2.9], "700 to 800": [6.8, 0.276, 2.3, 0.3, 4.7], "800 to 900": [5.7, 0.146, 0.8, 0.22, 5.5], "900 to 1000": [3.9, 0.065, 0.2, 0.1, 15.8], "1000 to 1100": [8.8, 0.173, 0.8, 0.21, 36.2], "1100 to 1200": [6.8, 0.267, 0.7, 0.2, 12.5], "1200 to 1300": [2.1, 0.186, 0.1, 0.08, 2.6]}}, "dielectric_response": {"method": "Perturbation theory in r²SCAN+rVV10 by our DFT code, on a shifted 2×2×2 mesh, with the ions' part from the harmonic modes at Γ. One soft mode can dominate that part in a cell, so these are medians over every cell.", "known_error": "These weren't themselves checked against measurements. In 356 oxide cells both constants were a median 2% above those of a method in VASP, whose static constant erred by about 25% against measured oxides. That one was 1.6 to 1.8 times too high for five of nine films with much La or Zr, and only 0.4 to 0.6 of the four highest measured constants, those of Nb₂O₅, SrTa₂O₆, LaLuO₃ and a bismuth borate.", "electronic_dielectric_constant": 2.32, "static_dielectric_constant": 5.2, "mean_born_charges_e": {"Ba": 2.56, "O": -1.65, "Si": 3.19}}, "run_times": ["r²SCAN+rVV10 relaxation, perturbation theory with a field and Allen–Feldman sums in our DFT code, 6 runs (99 to 101 atoms): 413 to 572 s each on 16 vCPUs (AMD EPYC)."]}